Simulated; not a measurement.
{"step": "CH3NC* → CH2NC* + H*", "face": "MnP-type RhSi(011)", "about": "Part of a network of reactions for the thermal atomic layer deposition of RhSi on itself. The slab was cut from the crystal at rev-vdW-DF2's lattice (a = 5.570, b = 3.107, c = 6.393 Å), and is 7.0 Å thick, with its lowest 50% of atoms held and Si outermost. In rev-vdW-DF2 it had the lowest surface energy of 38 endings of 9 low-index faces that aren't polar, each in its smallest cell, at chemical potentials midway between those of the film's equilibria with its two neighbouring solids. In rev-vdW-DF2's tests of this slab with Cl, CO and an adatom, a finer k-mesh than the energies' moved an energy of adsorption by up to 0.02 eV (1.2%), and more held layers by 0.05 eV (3.8%), where the percentages are of those energies' mean size. The film is taken to be this form of the crystal, though it may grow in another, or be amorphous.", "method": "Plane-wave PAW DFT in our DFT code. rev-vdW-DF2 made the structures and vibrations, from starts that learned potentials proposed, and r²SCAN+rVV10, optB88-vdW and RPBE are single points on those structures. optB88-vdW is close kin to rev-vdW-DF2, so their agreement shows little, and RPBE has no dispersion, so it binds large fragments too weakly. A star marks what is adsorbed. Each fragment is alone in its cell on a clean face, where a film that grows is crowded and rough. Energies are electronic, with no zero-point energy unless they say so. The slab is Rh48Si48, with its lowest 48 atoms held, in a cell of 1.58 nm² by 25 Å, with a dipole correction. Its k-mesh is 2×2 shifted for structures and 2×2 shifted for energies, which are extrapolated from a Gaussian smearing of 0.2 eV. Each energy had a search for lower electronic states. rev-vdW-DF2's also tested for a magnet, and the other methods have spin only where it found one. Wavenumbers are with the slab held still, so by the reduced mass the stretch of a bond to one of its atoms is too low, by up to about half where that atom is much the lighter. Reactants and products are each at their lowest found, and apart, from runs that aren't among those timed here. Atoms count as bonded within 1.22 times the sum of their covalent radii plus 0.1 Å, and hollows of different stacking aren't told apart.", "search": "The learned potential PET-MAD began 18 scans and 40 guesses with the bonds half made, and refined the lowest, which it also tried at 24 other places. Another learned potential climbed from 32 copies of the lowest tops. DFT tried 4 of the lowest paths, and a lower one may exist. Moves between sites and conformers are taken to be faster than the step. One calculator jumped between all these structures, which is the likely cause of any warning on its trajectory's energy.", "known_errors": ["Against 15 barriers of small molecules on Ru, Rh, Ir and NiAl, derived from measurements (three are those of functionals that match molecular beams, one of them RPBE), the mean absolute error was 0.41 eV (46% of the mean size) in rev-vdW-DF2, 0.50 (55%) in r²SCAN+rVV10, 0.35 (39%) in optB88-vdW and 0.16 (18%) in RPBE. On average rev-vdW-DF2 put the 7 from the gas 0.56 eV (77%) too low, the 5 splittings on the surface 0.29 eV (31%) too low and the 3 recombinations 0.28 eV (22%) too high. In rev-vdW-DF2, 29 differences between them of over 0.2 eV (0.87 on average) were 58% off, and 86% had the right sign. So rev-vdW-DF2 missed our pass mark (0.2 eV and 25%, with differences under 50% off and 85% right in sign). RPBE met it. Trends between faces are barely tested. No measured case had a halogen, a precursor or a large ligand, or was on Mo or a silicide.", "A random 162 steps were searched again on PET-MAD alone, about three times as hard and from another seed. In rev-vdW-DF2 its top was over 0.1 eV lower (about 14% of a typical barrier) in 24, and that much higher in 11. Only 10 of the lower ones were converged saddles that lead to the products, and those were at most 0.5 eV lower.", "As a test of the program alone, VASP made r²SCAN+rVV10 single points on the same structures for 1099 steps of smaller fragments without spin. Its barriers differed from our DFT code's by a mean 0.004 eV (0.6% of their mean size), and by at most 0.03."], "outcome": "The top is a saddle that was converged on DFT's forces, with a negative curvature along its mode. DFT relaxations from its two sides gave the structures before and after it. Those could stop at 0.05 eV/Å, so either may be a shelf and no true minimum.", "top_above_the_reactants_eV": {"rev-vdW-DF2": 1.26, "r²SCAN+rVV10": 1.31, "optB88-vdW": 1.25, "RPBE": 1.25, "range": "0.06 eV, 5% of their mean size (0.06 eV without RPBE)"}, "reaction_energy_eV": {"rev-vdW-DF2": 0.13, "r²SCAN+rVV10": 0.04, "optB88-vdW": 0.1, "RPBE": 0.16, "range": "0.12 eV, 112% of their mean size (0.09 eV without RPBE)", "signs": "agree"}, "rates": {"about": "By transition-state theory, at kT/h over the highest in free energy of the top and the two sides, with no tunnelling, diffusion or count of equivalent paths. Where two fragments meet, a constant is per site, and is to be multiplied by both coverages. The adsorbate's atoms vibrate harmonically on a rigid slab, with imaginary modes and those under 50 cm⁻¹ raised to that, which understates the entropy of what is loosely bound.", "°C": [200, 300, 400], "forward": {"rev-vdW-DF2_zero_point_change_to_the_top_eV": -0.16, "rev-vdW-DF2_prefactor_over_the_top_at_300_°C_per_s": "5.9e+12", "log10_rate_constant_per_s": {"rev-vdW-DF2": [1.0, 3.1, 4.6], "r²SCAN+rVV10": [0.5, 2.7, 4.3], "optB88-vdW": [1.1, 3.2, 4.7], "RPBE": [1.2, 3.2, 4.7], "range": [0.7, 0.5, 0.4], "range_without_RPBE": [0.6, 0.5, 0.4]}}, "backward": {"rev-vdW-DF2_zero_point_change_to_the_top_eV": -0.05, "rev-vdW-DF2_prefactor_over_the_top_at_300_°C_per_s": "1.5e+13", "log10_rate_constant_per_s": {"rev-vdW-DF2": [1.7, 3.7, 5.1], "r²SCAN+rVV10": [0.1, 2.4, 4.1], "optB88-vdW": [1.4, 3.5, 4.9], "RPBE": [2.0, 4.0, 5.4], "range": [1.9, 1.6, 1.3], "range_without_RPBE": [1.6, 1.3, 1.0]}}}, "in_rev-vdW-DF2": {"apart": {"CH3NC*": "C to 2 Rh and 1 Si; N to 1 Si", "CH2NC*": "C to 2 Rh; C to 1 Si", "H*": "H to 1 Si"}, "along_the_path": {"before": {"eV_against_the_top_on_the_structures_mesh": -1.09, "parting_C3–H6_Å": 1.1, "bonded": "C to 2 Rh"}, "top": {"eV_against_the_top_on_the_structures_mesh": 0.0, "parting_C3–H6_Å": 1.77, "bonded": "C to 2 Rh; H to 1 Si"}, "after": {"eV_against_the_top_on_the_structures_mesh": -0.33, "parting_C3–H6_Å": 3.04, "bonded": "C to 2 Rh; H to 1 Si"}}, "at_the_top": {"bonds_to_the_slab_Å": {"C1–Rh(s)": [2.0, 2.06], "H6–Si(s)": [1.6]}, "own_bonds_Å": {"C1–N2": 1.23, "N2–C3": 1.31, "C3–H4": 1.09, "C3–H5": 1.09}, "bader_charge_e": -0.57, "bader_charges_e": {"C1": 0.55, "N2": -1.38, "C3": 0.56, "H4": 0.09, "H5": 0.07, "H6": -0.46}, "work_function_eV": {"clean": 4.84, "with_it": 4.44}, "d_band_centre_of_the_bonded_atoms_when_clean_eV": -2.06, "largest_move_of_a_slab_atom_Å": 0.26, "wavenumbers_cm-1": "508i 78 135 232 324 372 414 475 722 834 955 1106 1204 1370 1451 1783 2996 3100", "structure_Å": "C1 0.00 0.00 0.99; N2 -0.39 -0.19 2.14; C3 -1.37 -0.63 2.90; H4 -1.77 -1.63 2.70; H5 -1.49 -0.21 3.90; H6 -2.65 -0.06 1.81; Rh(s) -0.76 1.09 -0.58; Rh(s) 1.25 -0.75 -0.37; Si(s) -2.85 -0.04 0.23"}}, "run_times": ["a search for a fragment's poses with the learned potential PET-MAD (102 atoms): 542 s on 16 vCPUs (AMD EPYC).", "a search for a step's saddles with the learned potential PET-MAD (102 atoms): 2,158 s on 16 vCPUs (Intel Xeon).", "rev-vdW-DF2 search for a saddle and its ends in our DFT code, with the learned potential PET-MAD choosing the steps, 2 runs (102 atoms): 567 to 1,336 s each on 16 vCPUs (AMD EPYC).", "rev-vdW-DF2 relaxation of a slab in our DFT code (96 atoms): 34 s on 16 vCPUs (AMD EPYC).", "rev-vdW-DF2 single point on a slab in our DFT code, with a search for lower electronic states, 3 runs (96 to 102 atoms): 30 to 261 s each on 16 vCPUs (AMD EPYC).", "r²SCAN+rVV10 single point on a slab in our DFT code, with a search for lower electronic states, 2 runs (96 to 102 atoms): 138 to 217 s each on 16 vCPUs (AMD EPYC).", "optB88-vdW single point on a slab in our DFT code, with a search for lower electronic states, 2 runs (96 to 102 atoms): 26 to 62 s each on 16 vCPUs (AMD EPYC).", "RPBE single point on a slab in our DFT code, with a search for lower electronic states, 2 runs (96 to 102 atoms): 19 to 32 s each on 16 vCPUs (AMD EPYC).", "searches for saddles and their ends with a learned potential, and not DFT (102 atoms): 25 s on one shared H100.", "rev-vdW-DF2 force constants of an adsorbate by finite differences in our DFT code (102 atoms): 1,792 s on 16 vCPUs (Intel Xeon)."]}